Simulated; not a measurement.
{"formula": "C9H11MnN9O2", "space_group": "C2/c", "property": "infrared spectrum", "method": {"name": "r²SCAN+rVV10, from the harmonic vibrations at Γ and the Born charges, with those charges from Berry phases, and with the electronic permittivity in HSE06", "program": "dft", "known_error": "In our tests of r²SCAN on 200 measured infrared and Raman lines of 41 crystals, half of the frequencies were within 1.6% and nine in ten within 7%, soft ones worst, but no intensity was compared with a measurement; none of those tests was on a magnet."}, "notes": ["In our tests HSE06's electronic permittivity was 5% below the measured one in MnO, and 7 to 25% below PBEsol+U's in four oxides.", "By symmetry, the optical modes are 46Ag + 50Bg, seen in Raman spectra alone; and 45Au + 48Bu, seen in infrared spectra alone.", "Only a few kinds of bond are examined in naming a mode's motion, so it may also stretch others.", "The lines are at their harmonic, transverse frequencies. Stability away from Γ wasn't calculated. Intensities are areas, averaged over directions and for a mole of the formula as it's written. A relative one has the largest as 100, and is null where symmetry forbids the line. Brackets give the direction of the field that is absorbed. Only the main shares of the kinetic energy are given.", "Harmonic stretches of bonds to H lie several per cent above the real ones.", "The remaining notes are on the crystal's structure and ground state.", "r²SCAN makes azides too stable beside N₂. So an azide can seem stable though the real one would release energy by giving off N₂.", "Without a U, the gap in r²SCAN+rVV10 of a compound with moments on an open d shell can be several times too narrow.", "r²SCAN+rVV10 can choose the wrong magnetic order, or give one to a crystal that really has none."], "caution": "Some of these results are doubtful; see the notes after them.", "structure": {"cell": {"a": 17.115, "b": 11.692, "c": 6.374, "beta": 106.22}, "sites": [["Mn", "4e", 0, 0.0697, 0.25], ["C", "4e", 0, 0.5015, 0.25], ["C", "8f", 0.0679, 0.323, 0.2527], ["C", "8f", 0.0706, 0.442, 0.2567], ["C", "8f", 0.1386, 0.2533, 0.2446], ["C", "8f", 0.2174, 0.3079, 0.2494], ["O", "8f", 0.1855, 0.0766, 0.2037], ["N", "4e", 0, 0.2654, 0.25], ["N", "8f", 0.0619, 0.0783, 0.6154], ["N", "8f", 0.0796, 0.1725, 0.6913], ["N", "8f", 0.0968, 0.2628, 0.7592], ["N", "8f", 0.123, 0.1457, 0.2235], ["H", "4e", 0, 0.5939, 0.25], ["H", "8f", 0.126, 0.4877, 0.2604], ["H", "8f", 0.1557, 0.0031, 0.1712], ["H", "8f", 0.21, 0.3607, 0.1034], ["H", "8f", 0.2375, 0.3637, 0.3922], ["H", "8f", 0.2363, 0.2559, 0.7475]], "relaxed_in": "r²SCAN+rVV10", "starting_structure": "a measured one from the Crystallography Open Database"}, "values": {"infrared_active_lines": 93, "strongest_line_cm-1": 3249, "its_intensity_km_per_mol": 3784, "total_intensity_km_per_mol": 11810, "highest_polar_longitudinal_frequency_cm-1": 3275, "lines": [{"frequency_cm-1": 34, "symmetry": "Bg", "relative_intensity": null, "raman_active": true, "kinetic_energy": "C 54%, N 28%", "motion": "shifts C₉H₁₁O₂N₃ groups"}, {"frequency_cm-1": 42, "symmetry": "Bu (⊥ b)", "relative_intensity": 0, "raman_active": false, "kinetic_energy": "C 65%", "motion": "turns C₉H₁₁O₂N₃ groups"}, {"frequency_cm-1": 55, "symmetry": "Bu (⊥ b)", "relative_intensity": 0, "raman_active": false, "kinetic_energy": "C 42%, N 24%, O 16%", "motion": "turns C₉H₁₁O₂N₃ groups"}, {"frequency_cm-1": 57, "symmetry": "Au (∥ b)", "relative_intensity": 0, "raman_active": false, "kinetic_energy": "C 37%, O 36%, N 18%", "motion": "turns C₉H₁₁O₂N₃ groups"}, {"frequency_cm-1": 69, "symmetry": "Bg", "relative_intensity": null, "raman_active": true, "kinetic_energy": "N 56%, O 22%, C 17%"}, {"frequency_cm-1": 71, "symmetry": "Ag", "relative_intensity": null, "raman_active": true, "kinetic_energy": "C 41%, N 31%", "motion": "shifts C₉H₁₁O₂N₃ groups"}, {"frequency_cm-1": 87, "symmetry": "Ag", "relative_intensity": null, "raman_active": true, "kinetic_energy": "O 51%, N 33%", "motion": "turns C₉H₁₁O₂N₃ groups"}, {"frequency_cm-1": 89, "symmetry": "Bu (⊥ b)", "relative_intensity": 0, "raman_active": false, "kinetic_energy": "N 40%, Mn 23%, C 20%"}, {"frequency_cm-1": 90, "symmetry": "Bg", "relative_intensity": null, "raman_active": true, "kinetic_energy": "N 34%, C 25%, O 20%"}, {"frequency_cm-1": 101, "symmetry": "Bg", "relative_intensity": null, "raman_active": true, "kinetic_energy": "O 59%, N 25%"}, {"frequency_cm-1": 103, "symmetry": "Bu (⊥ b)", "relative_intensity": 0, "raman_active": false, "kinetic_energy": "N 52%, C 33%"}, {"frequency_cm-1": 111, "symmetry": "Au (∥ b)", "relative_intensity": 0, "raman_active": false, "kinetic_energy": "N 32%, C 31%, O 22%", "motion": "bends C₉H₁₁O₂N₃ groups"}, {"frequency_cm-1": 119, "symmetry": "Bu (⊥ b)", "relative_intensity": 0, "raman_active": false, "kinetic_energy": "O 41%, N 28%, C 21%", "motion": "bends C₉H₁₁O₂N₃ groups"}, {"frequency_cm-1": 124, "symmetry": "Ag", "relative_intensity": null, "raman_active": true, "kinetic_energy": "N 35%, C 29%, O 27%", "motion": "bends C₉H₁₁O₂N₃ groups"}, {"frequency_cm-1": 130, "symmetry": "Au (∥ b)", "relative_intensity": 0, "raman_active": false, "kinetic_energy": "N 60%, O 23%"}, {"frequency_cm-1": 131, "symmetry": "Bg", "relative_intensity": null, "raman_active": true, "kinetic_energy": "N 69%, C 18%"}, {"frequency_cm-1": 142, "symmetry": "Bu (⊥ b)", "relative_intensity": 0, "raman_active": false, "kinetic_energy": "N 75%"}, {"frequency_cm-1": 145, "symmetry": "Ag", "relative_intensity": null, "raman_active": true, "kinetic_energy": "N 42%, C 31%, H 22%"}, {"frequency_cm-1": 145, "symmetry": "Au (∥ b)", "relative_intensity": 0, "raman_active": false, "kinetic_energy": "N 73%", "motion": "shifts N₃ groups"}, {"frequency_cm-1": 148, "symmetry": "Bg", "relative_intensity": null, "raman_active": true, "kinetic_energy": "H 38%, C 31%, N 16%", "motion": "bends C₉H₁₁O₂N₃ groups"}, {"frequency_cm-1": 156, "symmetry": "Ag", "relative_intensity": null, "raman_active": true, "kinetic_energy": "N 23%, O 22%, Mn 21%", "motion": "bends C₉H₁₁O₂N₃ groups"}, {"frequency_cm-1": 163, "symmetry": "Au (∥ b)", "relative_intensity": 0, "raman_active": false, "kinetic_energy": "O 32%, N 29%, C 21%", "motion": "bends C₉H₁₁O₂N₃ groups"}, {"frequency_cm-1": 164, "symmetry": "Bg", "relative_intensity": null, "raman_active": true, "kinetic_energy": "N 70%, Mn 23%"}, {"frequency_cm-1": 166, "symmetry": "Bu (⊥ b)", "relative_intensity": 2, "raman_active": false, "kinetic_energy": "N 56%, Mn 20%"}, {"frequency_cm-1": 169, "symmetry": "Ag", "relative_intensity": null, "raman_active": true, "kinetic_energy": "N 55%, H 24%"}, {"frequency_cm-1": 173, "symmetry": "Bg", "relative_intensity": null, "raman_active": true, "kinetic_energy": "C 45%, Mn 27%, H 15%"}, {"frequency_cm-1": 174, "symmetry": "Au (∥ b)", "relative_intensity": 0, "raman_active": false, "kinetic_energy": "N 90%"}, {"frequency_cm-1": 179, "symmetry": "Ag", "relative_intensity": null, "raman_active": true, "kinetic_energy": "N 54%, C 31%"}, {"frequency_cm-1": 180, "symmetry": "Bg", "relative_intensity": null, "raman_active": true, "kinetic_energy": "N 68%, Mn 26%"}, {"frequency_cm-1": 188, "symmetry": "Bg", "relative_intensity": null, "raman_active": true, "kinetic_energy": "N 36%, Mn 32%, C 25%"}, {"frequency_cm-1": 191, "symmetry": "Au (∥ b)", "relative_intensity": 0, "raman_active": false, "kinetic_energy": "C 56%, N 21%, H 17%", "motion": "bends C₉H₁₁O₂N₃ groups"}, {"frequency_cm-1": 198, "symmetry": "Bu (⊥ b)", "relative_intensity": 0, "raman_active": false, "kinetic_energy": "N 72%"}, {"frequency_cm-1": 202, "symmetry": "Ag", "relative_intensity": null, "raman_active": true, "kinetic_energy": "Mn 39%, N 25%, C 15%"}, {"frequency_cm-1": 203, "symmetry": "Au (∥ b)", "relative_intensity": 0, "raman_active": false, "kinetic_energy": "Mn 48%, N 34%"}, {"frequency_cm-1": 204, "symmetry": "Bu (⊥ b)", "relative_intensity": 2, "raman_active": false, "kinetic_energy": "N 54%, C 25%, Mn 16%"}, {"frequency_cm-1": 204, "symmetry": "Ag", "relative_intensity": null, "raman_active": true, "kinetic_energy": "N 53%, C 19%, Mn 19%"}, {"frequency_cm-1": 206, "symmetry": "Bg", "relative_intensity": null, "raman_active": true, "kinetic_energy": "H 34%, C 31%, N 27%", "motion": "bends C₉H₁₁O₂N₃ groups"}, {"frequency_cm-1": 218, "symmetry": "Bu (⊥ b)", "relative_intensity": 1, "raman_active": false, "kinetic_energy": "Mn 60%, N 26%", "motion": "stretches Mn–N"}, {"frequency_cm-1": 218, "symmetry": "Bg", "relative_intensity": null, "raman_active": true, "kinetic_energy": "C 38%, H 35%, N 21%", "motion": "bends C₉H₁₁O₂N₃ groups"}, {"frequency_cm-1": 219, "symmetry": "Ag", "relative_intensity": null, "raman_active": true, "kinetic_energy": "H 35%, N 35%, C 23%", "motion": "bends C₉H₁₁O₂N₃ groups"}, {"frequency_cm-1": 227, "symmetry": "Bg", "relative_intensity": null, "raman_active": true, "kinetic_energy": "N 55%, Mn 33%", "motion": "stretches Mn–N"}, {"frequency_cm-1": 242, "symmetry": "Ag", "relative_intensity": null, "raman_active": true, "kinetic_energy": "N 85%", "motion": "turns N₃ groups"}, {"frequency_cm-1": 244, "symmetry": "Au (∥ b)", "relative_intensity": 2, "raman_active": false, "kinetic_energy": "H 44%, N 39%", "motion": "bends C₉H₁₁O₂N₃ groups"}, {"frequency_cm-1": 248, "symmetry": "Bu (⊥ b)", "relative_intensity": 0, "raman_active": false, "kinetic_energy": "H 86%", "motion": "bends C₉H₁₁O₂N₃ groups"}, {"frequency_cm-1": 257, "symmetry": "Au (∥ b)", "relative_intensity": 1, "raman_active": false, "kinetic_energy": "H 49%, N 36%", "motion": "bends C₉H₁₁O₂N₃ groups"}, {"frequency_cm-1": 260, "symmetry": "Bg", "relative_intensity": null, "raman_active": true, "kinetic_energy": "N 78%", "motion": "stretches Mn–N"}, {"frequency_cm-1": 263, "symmetry": "Ag", "relative_intensity": null, "raman_active": true, "kinetic_energy": "N 91%", "motion": "turns N₃ groups"}, {"frequency_cm-1": 267, "symmetry": "Bu (⊥ b)", "relative_intensity": 1, "raman_active": false, "kinetic_energy": "N 76%", "motion": "stretches Mn–N"}, {"frequency_cm-1": 285, "symmetry": "Bu (⊥ b)", "relative_intensity": 0, "raman_active": false, "kinetic_energy": "C 46%, O 21%, N 18%", "motion": "bends C₉H₁₁O₂N₃ groups"}, {"frequency_cm-1": 286, "symmetry": "Bg", "relative_intensity": null, "raman_active": true, "kinetic_energy": "C 45%, O 20%, N 20%", "motion": "bends C₉H₁₁O₂N₃ groups"}, {"frequency_cm-1": 297, "symmetry": "Au (∥ b)", "relative_intensity": 1, "raman_active": false, "kinetic_energy": "N 79%", "motion": "stretches Mn–N"}, {"frequency_cm-1": 318, "symmetry": "Ag", "relative_intensity": null, "raman_active": true, "kinetic_energy": "C 42%, N 33%", "motion": "bends C₉H₁₁O₂N₃ groups"}, {"frequency_cm-1": 322, "symmetry": "Au (∥ b)", "relative_intensity": 0, "raman_active": false, "kinetic_energy": "C 44%, H 22%, N 20%", "motion": "bends C₉H₁₁O₂N₃ groups"}, {"frequency_cm-1": 327, "symmetry": "Au (∥ b)", "relative_intensity": 0, "raman_active": false, "kinetic_energy": "C 37%, N 36%, O 15%", "motion": "bends C₉H₁₁O₂N₃ groups"}, {"frequency_cm-1": 327, "symmetry": "Ag", "relative_intensity": null, "raman_active": true, "kinetic_energy": "C 49%, H 25%, O 15%", "motion": "bends C₉H₁₁O₂N₃ groups"}, {"frequency_cm-1": 340, "symmetry": "Bu (⊥ b)", "relative_intensity": 0, "raman_active": false, "kinetic_energy": "N 61%, C 19%", "motion": "bends C₉H₁₁O₂N₃ groups"}, {"frequency_cm-1": 342, "symmetry": "Bg", "relative_intensity": null, "raman_active": true, "kinetic_energy": "N 58%, O 19%, C 17%", "motion": "bends C₉H₁₁O₂N₃ groups"}, {"frequency_cm-1": 345, "symmetry": "Bg", "relative_intensity": null, "raman_active": true, "kinetic_energy": "C 43%, H 22%, O 22%", "motion": "bends C₉H₁₁O₂N₃ groups"}, {"frequency_cm-1": 345, "symmetry": "Bu (⊥ b)", "relative_intensity": 0, "raman_active": false, "kinetic_energy": "C 38%, O 29%, H 21%", "motion": "bends C₉H₁₁O₂N₃ groups"}, {"frequency_cm-1": 395, "symmetry": "Ag", "relative_intensity": null, "raman_active": true, "kinetic_energy": "C 49%, O 26%", "motion": "bends C₉H₁₁O₂N₃ groups"}, {"frequency_cm-1": 397, "symmetry": "Au (∥ b)", "relative_intensity": 1, "raman_active": false, "kinetic_energy": "C 48%, O 26%", "motion": "bends C₉H₁₁O₂N₃ groups"}, {"frequency_cm-1": 402, "symmetry": "Bg", "relative_intensity": null, "raman_active": true, "kinetic_energy": "C 40%, O 37%, N 16%", "motion": "bends C₉H₁₁O₂N₃ groups"}, {"frequency_cm-1": 402, "symmetry": "Bu (⊥ b)", "relative_intensity": 0, "raman_active": false, "kinetic_energy": "C 39%, O 38%, N 16%", "motion": "bends C₉H₁₁O₂N₃ groups"}, {"frequency_cm-1": 452, "symmetry": "Au (∥ b)", "relative_intensity": 0, "raman_active": false, "kinetic_energy": "C 34%, O 30%, N 29%", "motion": "bends C₉H₁₁O₂N₃ groups"}, {"frequency_cm-1": 452, "symmetry": "Ag", "relative_intensity": null, "raman_active": true, "kinetic_energy": "C 34%, N 30%, O 29%", "motion": "bends C₉H₁₁O₂N₃ groups"}, {"frequency_cm-1": 455, "symmetry": "Bg", "relative_intensity": null, "raman_active": true, "kinetic_energy": "C 51%, N 29%, H 16%", "motion": "bends C₉H₁₁O₂N₃ groups"}, {"frequency_cm-1": 458, "symmetry": "Bu (⊥ b)", "relative_intensity": 0, "raman_active": false, "kinetic_energy": "C 52%, N 29%, H 16%", "motion": "bends C₉H₁₁O₂N₃ groups"}, {"frequency_cm-1": 484, "symmetry": "Au (∥ b)", "relative_intensity": 0, "raman_active": false, "kinetic_energy": "C 43%, N 35%, H 17%", "motion": "bends C₉H₁₁O₂N₃ groups"}, {"frequency_cm-1": 484, "symmetry": "Ag", "relative_intensity": null, "raman_active": true, "kinetic_energy": "C 42%, N 35%, H 18%", "motion": "bends C₉H₁₁O₂N₃ groups"}, {"frequency_cm-1": 531, "symmetry": "Bu (⊥ b)", "relative_intensity": 0, "raman_active": false, "kinetic_energy": "C 61%, H 24%", "motion": "bends C₉H₁₁O₂N₃ groups"}, {"frequency_cm-1": 531, "symmetry": "Bg", "relative_intensity": null, "raman_active": true, "kinetic_energy": "C 60%, H 25%", "motion": "bends C₉H₁₁O₂N₃ groups"}, {"frequency_cm-1": 538, "symmetry": "Bu (⊥ b)", "relative_intensity": 0, "raman_active": false, "kinetic_energy": "C 62%, N 21%, H 17%", "motion": "bends C₉H₁₁O₂N₃ groups"}, {"frequency_cm-1": 539, "symmetry": "Bg", "relative_intensity": null, "raman_active": true, "kinetic_energy": "C 62%, N 21%, H 16%", "motion": "bends C₉H₁₁O₂N₃ groups"}, {"frequency_cm-1": 628, "symmetry": "Bu (⊥ b)", "relative_intensity": 0, "raman_active": false, "kinetic_energy": "N 98%", "motion": "bends N₃ groups"}, {"frequency_cm-1": 630, "symmetry": "Bg", "relative_intensity": null, "raman_active": true, "kinetic_energy": "N 99%", "motion": "bends N₃ groups"}, {"frequency_cm-1": 633, "symmetry": "Au (∥ b)", "relative_intensity": 0, "raman_active": false, "kinetic_energy": "N 98%", "motion": "bends N₃ groups"}, {"frequency_cm-1": 634, "symmetry": "Ag", "relative_intensity": null, "raman_active": true, "kinetic_energy": "N 97%", "motion": "bends N₃ groups"}, {"frequency_cm-1": 640, "symmetry": "Bg", "relative_intensity": null, "raman_active": true, "kinetic_energy": "N 100%", "motion": "bends N₃ groups"}, {"frequency_cm-1": 642, "symmetry": "Bu (⊥ b)", "relative_intensity": 0, "raman_active": false, "kinetic_energy": "N 99%", "motion": "bends N₃ groups"}, {"frequency_cm-1": 647, "symmetry": "Au (∥ b)", "relative_intensity": 0, "raman_active": false, "kinetic_energy": "N 99%", "motion": "bends N₃ groups"}, {"frequency_cm-1": 647, "symmetry": "Ag", "relative_intensity": null, "raman_active": true, "kinetic_energy": "N 100%", "motion": "bends N₃ groups"}, {"frequency_cm-1": 658, "symmetry": "Au (∥ b)", "relative_intensity": 0, "raman_active": false, "kinetic_energy": "C 63%, N 24%", "motion": "bends C₉H₁₁O₂N₃ groups"}, {"frequency_cm-1": 660, "symmetry": "Ag", "relative_intensity": null, "raman_active": true, "kinetic_energy": "C 64%, N 23%", "motion": "bends C₉H₁₁O₂N₃ groups"}, {"frequency_cm-1": 679, "symmetry": "Ag", "relative_intensity": null, "raman_active": true, "kinetic_energy": "C 84%, H 15%", "motion": "bends C₉H₁₁O₂N₃ groups"}, {"frequency_cm-1": 680, "symmetry": "Au (∥ b)", "relative_intensity": 0, "raman_active": false, "kinetic_energy": "C 85%", "motion": "bends C₉H₁₁O₂N₃ groups"}, {"frequency_cm-1": 700, "symmetry": "Bg", "relative_intensity": null, "raman_active": true, "kinetic_energy": "C 52%, O 17%, N 16%", "motion": "bends C₉H₁₁O₂N₃ groups"}, {"frequency_cm-1": 701, "symmetry": "Bu (⊥ b)", "relative_intensity": 3, "raman_active": false, "kinetic_energy": "C 52%, N 17%, O 17%", "motion": "bends C₉H₁₁O₂N₃ groups"}, {"frequency_cm-1": 752, "symmetry": "Ag", "relative_intensity": null, "raman_active": true, "kinetic_energy": "H 92%", "motion": "bends C₉H₁₁O₂N₃ groups"}, {"frequency_cm-1": 752, "symmetry": "Bu (⊥ b)", "relative_intensity": 5, "raman_active": false, "kinetic_energy": "H 90%", "motion": "bends C₉H₁₁O₂N₃ groups"}, {"frequency_cm-1": 764, "symmetry": "Bu (⊥ b)", "relative_intensity": 1, "raman_active": false, "kinetic_energy": "H 42%, C 41%, N 16%", "motion": "bends C₉H₁₁O₂N₃ groups"}, {"frequency_cm-1": 768, "symmetry": "Bg", "relative_intensity": null, "raman_active": true, "kinetic_energy": "C 50%, H 33%, N 17%", "motion": "bends C₉H₁₁O₂N₃ groups"}, {"frequency_cm-1": 777, "symmetry": "Au (∥ b)", "relative_intensity": 0, "raman_active": false, "kinetic_energy": "C 48%, N 25%, H 21%", "motion": "bends C₉H₁₁O₂N₃ groups"}, {"frequency_cm-1": 778, "symmetry": "Ag", "relative_intensity": null, "raman_active": true, "kinetic_energy": "C 47%, N 25%, H 22%", "motion": "bends C₉H₁₁O₂N₃ groups"}, {"frequency_cm-1": 820, "symmetry": "Au (∥ b)", "relative_intensity": 0, "raman_active": false, "kinetic_energy": "H 94%", "motion": "bends C₉H₁₁O₂N₃ groups"}, {"frequency_cm-1": 821, "symmetry": "Bg", "relative_intensity": null, "raman_active": true, "kinetic_energy": "H 91%", "motion": "bends C₉H₁₁O₂N₃ groups"}, {"frequency_cm-1": 831, "symmetry": "Bu (⊥ b)", "relative_intensity": 2, "raman_active": false, "kinetic_energy": "H 53%, C 45%", "motion": "bends C₉H₁₁O₂N₃ groups"}, {"frequency_cm-1": 841, "symmetry": "Bg", "relative_intensity": null, "raman_active": true, "kinetic_energy": "H 59%, C 39%", "motion": "bends C₉H₁₁O₂N₃ groups"}, {"frequency_cm-1": 853, "symmetry": "Bg", "relative_intensity": null, "raman_active": true, "kinetic_energy": "C 56%, N 28%, H 15%", "motion": "stretches C–C symmetrically"}, {"frequency_cm-1": 854, "symmetry": "Bu (⊥ b)", "relative_intensity": 0, "raman_active": false, "kinetic_energy": "C 57%, N 27%", "motion": "stretches C–C symmetrically"}, {"frequency_cm-1": 922, "symmetry": "Ag", "relative_intensity": null, "raman_active": true, "kinetic_energy": "H 71%, C 29%", "motion": "bends C₉H₁₁O₂N₃ groups"}, {"frequency_cm-1": 933, "symmetry": "Au (∥ b)", "relative_intensity": 0, "raman_active": false, "kinetic_energy": "H 73%, C 27%", "motion": "bends C₉H₁₁O₂N₃ groups"}, {"frequency_cm-1": 959, "symmetry": "Ag", "relative_intensity": null, "raman_active": true, "kinetic_energy": "C 36%, H 28%, N 24%"}, {"frequency_cm-1": 961, "symmetry": "Au (∥ b)", "relative_intensity": 2, "raman_active": false, "kinetic_energy": "C 37%, H 28%, N 24%"}, {"frequency_cm-1": 997, "symmetry": "Bg", "relative_intensity": null, "raman_active": true, "kinetic_energy": "H 38%, C 27%, N 25%", "motion": "bends C₉H₁₁O₂N₃ groups"}, {"frequency_cm-1": 1000, "symmetry": "Bu (⊥ b)", "relative_intensity": 0, "raman_active": false, "kinetic_energy": "H 44%, C 28%, N 21%", "motion": "bends C₉H₁₁O₂N₃ groups"}, {"frequency_cm-1": 1022, "symmetry": "Au (∥ b)", "relative_intensity": 0, "raman_active": false, "kinetic_energy": "C 55%, N 35%"}, {"frequency_cm-1": 1022, "symmetry": "Ag", "relative_intensity": null, "raman_active": true, "kinetic_energy": "C 54%, N 38%"}, {"frequency_cm-1": 1034, "symmetry": "Au (∥ b)", "relative_intensity": 11, "raman_active": false, "kinetic_energy": "H 37%, C 28%, N 23%", "motion": "bends C₉H₁₁O₂N₃ groups"}, {"frequency_cm-1": 1037, "symmetry": "Bg", "relative_intensity": null, "raman_active": true, "kinetic_energy": "H 41%, C 25%, N 21%", "motion": "bends C₉H₁₁O₂N₃ groups"}, {"frequency_cm-1": 1038, "symmetry": "Bu (⊥ b)", "relative_intensity": 1, "raman_active": false, "kinetic_energy": "H 50%, C 34%", "motion": "bends C₉H₁₁O₂N₃ groups"}, {"frequency_cm-1": 1041, "symmetry": "Ag", "relative_intensity": null, "raman_active": true, "kinetic_energy": "H 49%, C 33%", "motion": "bends C₉H₁₁O₂N₃ groups"}, {"frequency_cm-1": 1045, "symmetry": "Bu (⊥ b)", "relative_intensity": 0, "raman_active": false, "kinetic_energy": "H 76%, C 24%", "motion": "bends C₉H₁₁O₂N₃ groups"}, {"frequency_cm-1": 1051, "symmetry": "Bg", "relative_intensity": null, "raman_active": true, "kinetic_energy": "H 72%, C 24%", "motion": "bends C₉H₁₁O₂N₃ groups"}, {"frequency_cm-1": 1052, "symmetry": "Au (∥ b)", "relative_intensity": 7, "raman_active": false, "kinetic_energy": "H 46%, C 31%", "motion": "bends C₉H₁₁O₂N₃ groups"}, {"frequency_cm-1": 1054, "symmetry": "Bg", "relative_intensity": null, "raman_active": true, "kinetic_energy": "H 52%, C 29%", "motion": "bends C₉H₁₁O₂N₃ groups"}, {"frequency_cm-1": 1056, "symmetry": "Bu (⊥ b)", "relative_intensity": 3, "raman_active": false, "kinetic_energy": "H 31%, N 28%, C 21%"}, {"frequency_cm-1": 1062, "symmetry": "Ag", "relative_intensity": null, "raman_active": true, "kinetic_energy": "H 36%, C 25%, N 24%", "motion": "bends C₉H₁₁O₂N₃ groups"}, {"frequency_cm-1": 1117, "symmetry": "Au (∥ b)", "relative_intensity": 0, "raman_active": false, "kinetic_energy": "H 62%, C 33%", "motion": "bends C₉H₁₁O₂N₃ groups"}, {"frequency_cm-1": 1117, "symmetry": "Ag", "relative_intensity": null, "raman_active": true, "kinetic_energy": "H 63%, C 33%", "motion": "bends C₉H₁₁O₂N₃ groups"}, {"frequency_cm-1": 1158, "symmetry": "Au (∥ b)", "relative_intensity": 2, "raman_active": false, "kinetic_energy": "C 64%, N 17%, H 16%"}, {"frequency_cm-1": 1158, "symmetry": "Ag", "relative_intensity": null, "raman_active": true, "kinetic_energy": "C 65%, N 16%, H 15%"}, {"frequency_cm-1": 1176, "symmetry": "Bg", "relative_intensity": null, "raman_active": true, "kinetic_energy": "H 80%, C 17%", "motion": "bends C₉H₁₁O₂N₃ groups"}, {"frequency_cm-1": 1176, "symmetry": "Bu (⊥ b)", "relative_intensity": 0, "raman_active": false, "kinetic_energy": "H 80%, C 16%", "motion": "bends C₉H₁₁O₂N₃ groups"}, {"frequency_cm-1": 1206, "symmetry": "Bu (⊥ b)", "relative_intensity": 0, "raman_active": false, "kinetic_energy": "H 45%, C 32%, N 22%", "motion": "bends C₉H₁₁O₂N₃ groups"}, {"frequency_cm-1": 1206, "symmetry": "Bg", "relative_intensity": null, "raman_active": true, "kinetic_energy": "H 46%, C 32%, N 21%", "motion": "bends C₉H₁₁O₂N₃ groups"}, {"frequency_cm-1": 1307, "symmetry": "Bu (⊥ b)", "relative_intensity": 3, "raman_active": false, "kinetic_energy": "C 64%, H 25%", "motion": "stretches C–C"}, {"frequency_cm-1": 1313, "symmetry": "Bg", "relative_intensity": null, "raman_active": true, "kinetic_energy": "C 72%, H 24%", "motion": "stretches C–C"}, {"frequency_cm-1": 1331, "symmetry": "Au (∥ b)", "relative_intensity": 5, "raman_active": false, "kinetic_energy": "N 98%", "motion": "stretches N–N symmetrically"}, {"frequency_cm-1": 1332, "symmetry": "Bu (⊥ b)", "relative_intensity": 0, "raman_active": false, "kinetic_energy": "N 91%", "motion": "stretches N–N symmetrically"}, {"frequency_cm-1": 1333, "symmetry": "Bg", "relative_intensity": null, "raman_active": true, "kinetic_energy": "N 95%", "motion": "stretches N–N symmetrically"}, {"frequency_cm-1": 1336, "symmetry": "Ag", "relative_intensity": null, "raman_active": true, "kinetic_energy": "N 98%", "motion": "stretches N–N symmetrically"}, {"frequency_cm-1": 1354, "symmetry": "Au (∥ b)", "relative_intensity": 0, "raman_active": false, "kinetic_energy": "C 63%, H 33%", "motion": "stretches C–C"}, {"frequency_cm-1": 1356, "symmetry": "Ag", "relative_intensity": null, "raman_active": true, "kinetic_energy": "C 66%, H 30%", "motion": "stretches C–C"}, {"frequency_cm-1": 1358, "symmetry": "Bu (⊥ b)", "relative_intensity": 0, "raman_active": false, "kinetic_energy": "C 59%, N 30%", "motion": "stretches C–N antisymmetrically"}, {"frequency_cm-1": 1359, "symmetry": "Bg", "relative_intensity": null, "raman_active": true, "kinetic_energy": "C 56%, N 32%"}, {"frequency_cm-1": 1383, "symmetry": "Au (∥ b)", "relative_intensity": 0, "raman_active": false, "kinetic_energy": "H 69%, C 30%", "motion": "bends C₉H₁₁O₂N₃ groups"}, {"frequency_cm-1": 1385, "symmetry": "Bu (⊥ b)", "relative_intensity": 5, "raman_active": false, "kinetic_energy": "H 73%, C 26%", "motion": "bends C₉H₁₁O₂N₃ groups"}, {"frequency_cm-1": 1389, "symmetry": "Ag", "relative_intensity": null, "raman_active": true, "kinetic_energy": "H 71%, C 28%", "motion": "bends C₉H₁₁O₂N₃ groups"}, {"frequency_cm-1": 1390, "symmetry": "Bg", "relative_intensity": null, "raman_active": true, "kinetic_energy": "H 74%, C 24%", "motion": "bends C₉H₁₁O₂N₃ groups"}, {"frequency_cm-1": 1436, "symmetry": "Bg", "relative_intensity": null, "raman_active": true, "kinetic_energy": "H 82%", "motion": "bends C₉H₁₁O₂N₃ groups"}, {"frequency_cm-1": 1442, "symmetry": "Bu (⊥ b)", "relative_intensity": 0, "raman_active": false, "kinetic_energy": "H 81%", "motion": "bends C₉H₁₁O₂N₃ groups"}, {"frequency_cm-1": 1453, "symmetry": "Au (∥ b)", "relative_intensity": 0, "raman_active": false, "kinetic_energy": "C 52%, H 41%"}, {"frequency_cm-1": 1455, "symmetry": "Ag", "relative_intensity": null, "raman_active": true, "kinetic_energy": "C 60%, H 32%"}, {"frequency_cm-1": 1458, "symmetry": "Au (∥ b)", "relative_intensity": 2, "raman_active": false, "kinetic_energy": "H 60%, C 35%", "motion": "bends C₉H₁₁O₂N₃ groups"}, {"frequency_cm-1": 1459, "symmetry": "Ag", "relative_intensity": null, "raman_active": true, "kinetic_energy": "H 72%, C 24%", "motion": "bends C₉H₁₁O₂N₃ groups"}, {"frequency_cm-1": 1471, "symmetry": "Bu (⊥ b)", "relative_intensity": 1, "raman_active": false, "kinetic_energy": "H 93%", "motion": "bends C₉H₁₁O₂N₃ groups"}, {"frequency_cm-1": 1474, "symmetry": "Au (∥ b)", "relative_intensity": 0, "raman_active": false, "kinetic_energy": "H 91%", "motion": "bends C₉H₁₁O₂N₃ groups"}, {"frequency_cm-1": 1480, "symmetry": "Bg", "relative_intensity": null, "raman_active": true, "kinetic_energy": "H 51%, C 45%", "motion": "bends C₉H₁₁O₂N₃ groups"}, {"frequency_cm-1": 1482, "symmetry": "Ag", "relative_intensity": null, "raman_active": true, "kinetic_energy": "H 92%", "motion": "bends C₉H₁₁O₂N₃ groups"}, {"frequency_cm-1": 1482, "symmetry": "Bg", "relative_intensity": null, "raman_active": true, "kinetic_energy": "H 94%", "motion": "bends C₉H₁₁O₂N₃ groups"}, {"frequency_cm-1": 1484, "symmetry": "Bu (⊥ b)", "relative_intensity": 0, "raman_active": false, "kinetic_energy": "C 49%, H 49%"}, {"frequency_cm-1": 1490, "symmetry": "Ag", "relative_intensity": null, "raman_active": true, "kinetic_energy": "H 76%, C 19%", "motion": "bends C₉H₁₁O₂N₃ groups"}, {"frequency_cm-1": 1494, "symmetry": "Au (∥ b)", "relative_intensity": 0, "raman_active": false, "kinetic_energy": "H 81%, C 15%", "motion": "bends C₉H₁₁O₂N₃ groups"}, {"frequency_cm-1": 1510, "symmetry": "Bg", "relative_intensity": null, "raman_active": true, "kinetic_energy": "H 64%, C 33%", "motion": "bends C₉H₁₁O₂N₃ groups"}, {"frequency_cm-1": 1515, "symmetry": "Bu (⊥ b)", "relative_intensity": 9, "raman_active": false, "kinetic_energy": "H 69%, C 28%", "motion": "bends C₉H₁₁O₂N₃ groups"}, {"frequency_cm-1": 1589, "symmetry": "Bu (⊥ b)", "relative_intensity": 1, "raman_active": false, "kinetic_energy": "C 74%, N 17%", "motion": "stretches C–C"}, {"frequency_cm-1": 1591, "symmetry": "Bg", "relative_intensity": null, "raman_active": true, "kinetic_energy": "C 74%, N 17%", "motion": "stretches C–C"}, {"frequency_cm-1": 1616, "symmetry": "Au (∥ b)", "relative_intensity": 6, "raman_active": false, "kinetic_energy": "C 86%", "motion": "stretches C–C"}, {"frequency_cm-1": 1617, "symmetry": "Ag", "relative_intensity": null, "raman_active": true, "kinetic_energy": "C 86%", "motion": "stretches C–C"}, {"frequency_cm-1": 1686, "symmetry": "Ag", "relative_intensity": null, "raman_active": true, "kinetic_energy": "C 48%, N 36%", "motion": "stretches C–N"}, {"frequency_cm-1": 1687, "symmetry": "Au (∥ b)", "relative_intensity": 1, "raman_active": false, "kinetic_energy": "C 48%, N 36%", "motion": "stretches C–N"}, {"frequency_cm-1": 1689, "symmetry": "Bu (⊥ b)", "relative_intensity": 0, "raman_active": false, "kinetic_energy": "C 52%, N 34%", "motion": "stretches C–N"}, {"frequency_cm-1": 1690, "symmetry": "Bg", "relative_intensity": null, "raman_active": true, "kinetic_energy": "C 51%, N 35%", "motion": "stretches C–N"}, {"frequency_cm-1": 2132, "symmetry": "Bu (⊥ b)", "relative_intensity": 17, "raman_active": false, "kinetic_energy": "N 100%", "motion": "stretches N–N antisymmetrically"}, {"frequency_cm-1": 2141, "symmetry": "Bg", "relative_intensity": null, "raman_active": true, "kinetic_energy": "N 100%", "motion": "stretches N–N antisymmetrically"}, {"frequency_cm-1": 2155, "symmetry": "Au (∥ b)", "relative_intensity": 83, "raman_active": false, "kinetic_energy": "N 100%", "motion": "stretches N–N antisymmetrically"}, {"frequency_cm-1": 2179, "symmetry": "Ag", "relative_intensity": null, "raman_active": true, "kinetic_energy": "N 99%", "motion": "stretches N–N antisymmetrically"}, {"frequency_cm-1": 3018, "symmetry": "Bu (⊥ b)", "relative_intensity": 0, "raman_active": false, "kinetic_energy": "H 97%", "motion": "stretches C–H symmetrically"}, {"frequency_cm-1": 3019, "symmetry": "Ag", "relative_intensity": null, "raman_active": true, "kinetic_energy": "H 97%", "motion": "stretches C–H symmetrically"}, {"frequency_cm-1": 3019, "symmetry": "Au (∥ b)", "relative_intensity": 0, "raman_active": false, "kinetic_energy": "H 97%", "motion": "stretches C–H symmetrically"}, {"frequency_cm-1": 3020, "symmetry": "Bg", "relative_intensity": null, "raman_active": true, "kinetic_energy": "H 97%", "motion": "stretches C–H symmetrically"}, {"frequency_cm-1": 3076, "symmetry": "Au (∥ b)", "relative_intensity": 0, "raman_active": false, "kinetic_energy": "H 91%", "motion": "stretches C–H antisymmetrically"}, {"frequency_cm-1": 3077, "symmetry": "Bu (⊥ b)", "relative_intensity": 0, "raman_active": false, "kinetic_energy": "H 91%", "motion": "stretches C–H antisymmetrically"}, {"frequency_cm-1": 3078, "symmetry": "Bg", "relative_intensity": null, "raman_active": true, "kinetic_energy": "H 91%", "motion": "stretches C–H antisymmetrically"}, {"frequency_cm-1": 3078, "symmetry": "Ag", "relative_intensity": null, "raman_active": true, "kinetic_energy": "H 91%", "motion": "stretches C–H antisymmetrically"}, {"frequency_cm-1": 3160, "symmetry": "Ag", "relative_intensity": null, "raman_active": true, "kinetic_energy": "H 91%", "motion": "stretches C–H antisymmetrically"}, {"frequency_cm-1": 3160, "symmetry": "Bg", "relative_intensity": null, "raman_active": true, "kinetic_energy": "H 91%", "motion": "stretches C–H antisymmetrically"}, {"frequency_cm-1": 3160, "symmetry": "Bu (⊥ b)", "relative_intensity": 0, "raman_active": false, "kinetic_energy": "H 91%", "motion": "stretches C–H antisymmetrically"}, {"frequency_cm-1": 3160, "symmetry": "Au (∥ b)", "relative_intensity": 0, "raman_active": false, "kinetic_energy": "H 91%", "motion": "stretches C–H antisymmetrically"}, {"frequency_cm-1": 3188, "symmetry": "Au (∥ b)", "relative_intensity": 0, "raman_active": false, "kinetic_energy": "H 92%", "motion": "stretches C–H"}, {"frequency_cm-1": 3188, "symmetry": "Ag", "relative_intensity": null, "raman_active": true, "kinetic_energy": "H 92%", "motion": "stretches C–H"}, {"frequency_cm-1": 3189, "symmetry": "Bg", "relative_intensity": null, "raman_active": true, "kinetic_energy": "H 92%", "motion": "stretches C–H"}, {"frequency_cm-1": 3190, "symmetry": "Bu (⊥ b)", "relative_intensity": 0, "raman_active": false, "kinetic_energy": "H 92%", "motion": "stretches C–H"}, {"frequency_cm-1": 3208, "symmetry": "Au (∥ b)", "relative_intensity": 3, "raman_active": false, "kinetic_energy": "H 91%", "motion": "stretches C–H"}, {"frequency_cm-1": 3208, "symmetry": "Ag", "relative_intensity": null, "raman_active": true, "kinetic_energy": "H 91%", "motion": "stretches C–H"}, {"frequency_cm-1": 3237, "symmetry": "Bu (⊥ b)", "relative_intensity": 9, "raman_active": false, "kinetic_energy": "H 94%", "motion": "stretches O–H"}, {"frequency_cm-1": 3244, "symmetry": "Ag", "relative_intensity": null, "raman_active": true, "kinetic_energy": "H 94%", "motion": "stretches O–H"}, {"frequency_cm-1": 3246, "symmetry": "Bg", "relative_intensity": null, "raman_active": true, "kinetic_energy": "H 94%", "motion": "stretches O–H"}, {"frequency_cm-1": 3249, "symmetry": "Au (∥ b)", "relative_intensity": 100, "raman_active": false, "kinetic_energy": "H 94%", "motion": "stretches O–H"}]}, "ground_state": {"method": "r²SCAN+rVV10", "program": "dft", "energy_above_hull_meV_per_atom": 364, "magnetic_order": "ferromagnetic", "kind_of_order_is_decided_in_this_method": false}, "notes_on_the_results": {"notes": ["The second strongest line, at 2155 cm⁻¹, is 83% as strong as the strongest, so a small error could make them change places.", "The Born charges, as means over directions and each element's atoms, are 2.20 for Mn, 0.09 for C, −1.20 for O, −0.33 for N and 0.22 for H. A line's dipole needn't follow from the mean Born charges, since their principal values run from 1.61 to 2.70 for Mn, from −0.85 to 1.11 for C, from −2.47 to −0.37 for O, from −2.75 to 3.82 for N and from −0.06 to 1.45 for H.", "The lowest vibration at Γ, at 34 cm⁻¹, is too near zero to tell whether the crystal would distort.", "The remaining notes are on the crystal's structure and ground state.", "The magnetic order is undecided, since the lowest states are too close to rank with confidence."]}, "run_times": {"this_property": ["r²SCAN+rVV10 finite-difference Γ-point phonons with their ground state (64 atoms, 32 k-points, spin-polarised): 86 min on 16 vCPUs (Intel Xeon).", "r²SCAN+rVV10 single point with Berry-phase polarisation, 97 runs (64 atoms, 45 k-points, spin-polarised): 38 s to 2.4 min each on 16 vCPUs (Intel Xeon), summing to 2.3 h.", "HSE06 single point (64 atoms, 9 k-points, spin-polarised): 71 s on 16 vCPUs (Intel Xeon).", "HSE06 DFPT permittivity and Born charges with their ground state (64 atoms, 9 k-points, further k-points of its own for the field's response, spin-polarised): 10 min on 32 vCPUs (Intel Xeon).", "Together these used 66 vCPU-hours."]}}